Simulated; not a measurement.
{"formula": "CdBiSb", "space_group": "P1", "property": "optical response and colour of a metal", "method": {"name": "r²SCAN+rVV10", "program": "dft", "known_error": "In our tests on 21 metals, its reflectance near 633 nm missed the measured one by 4 percentage points in the median, but by 19 to 28 in copper, TiN and AuAl₂, and in an earlier test by 38 in VN."}, "notes": ["The spectrum is that of independent particles, without local fields or spin–orbit coupling. The free electrons' damping isn't calculated, but taken as 0.1 eV. The transitions between bands are smeared by 0.1 eV, and their lifetimes, which would smooth peaks and dips, are left out.", "A reflectance is a flat surface's at normal incidence, and the colour is that of its mirror reflection in daylight. They and ε are means over polarisations. The film is free-standing and has that mean ε, and the sunlight is AM1.5G. The sphere is far smaller than the wavelength, and a value for a range is a mean over photon energy.", "The lowest plasmon is taken as the first energy at which ε₁ rises through zero with an ε₂ under 2, or under 5 if that zero is sharp. The strongest peak of energy loss can lie far higher. Over 8 eV ε₁ often grazes zero, so the plasmon can be many eV wide, and another zero could have counted. Its energy hasn't been tested against measurement."], "structure": {"cell": {"a": 4.249, "b": 6.438, "c": 6.906, "alpha": 103.76, "beta": 108.59, "gamma": 89.9}, "sites": [["Cd", "1a", 0, 0, 0], ["Cd", "1a", 0.0115, 0.4895, 0.0094], ["Bi", "1a", 0.3583, 0.1824, 0.6916], ["Bi", "1a", 0.3751, 0.6608, 0.6981], ["Sb", "1a", 0.6608, 0.0503, 0.3289], ["Sb", "1a", 0.6674, 0.6073, 0.3342]], "relaxed_in": "r²SCAN+rVV10", "starting_structure": "a calculated one from the Alexandria database"}, "values": {"unscreened_plasma_energy_of_free_electrons_eV": 5.67, "least_unscreened_plasma_energy_over_polarisations_eV": 3.96, "polarisation_of_plasmon_and_onset": "in the direction in which the crystal conducts best", "lowest_plasmon_eV": 12.78, "interband_onset_eV": null, "reflectance_percent": {"450 nm": 74, "550 nm": 72, "633 nm": 74, "650 nm": 75}, "permittivity_at_633_nm": {"ε1": -20, "ε2": 25}, "interband_ε2": {"0.5 eV": 96, "0.75 eV": 63, "1 eV": 54, "1.25 eV": 51, "1.5 eV": 44, "2 eV": 23, "3 eV": 11, "5 eV": 4.1}, "plasmonic_quality_−ε1/ε2_at_633_nm": 0.8, "colour_CIELAB": {"L*": 88, "a*": 1, "b*": -1, "C*": 2}, "sunlight_absorbed_by_an_opaque_piece_percent": 25, "daylight_through_a_10_nm_film_percent": 17, "width_of_hyperbolic_range_eV": 0.0, "absorption_of_a_small_sphere_in_water_um2_per_um3": {"400 to 700 nm": 9.8, "700 to 1350 nm": 2.5}, "mean_interband_ε2_from_800_to_2500_nm": 58}, "ground_state": {"method": "r²SCAN+rVV10", "program": "dft", "energy_above_hull_meV_per_atom": 116, "magnetic_order": "none"}, "notes_on_the_results": {"notes": ["The free electrons' plasma energy is 5.67 eV (6.7 at 30° from a, 5.9 at 19° from c and 4.0 at 3° from b). The plasmon is given for light polarised in the direction in which the crystal conducts best. With the transitions between bands, the lowest plasmon lies at 12.78 eV, where that polarisation's ε₁ rises through zero and ε₂, with the free electrons' part, is 0.66.", "For light polarised in the direction in which the crystal conducts best, the ε₂ of the transitions between bands is already over 1 at 0.3 eV, the lowest energy that is looked at, so no onset is given. A clear window, in which it stays under 1 just above the plasmon, is looked for only where the plasmon lies under 5 eV.", "At 633 nm, by axis, ε is −27 + 19i perpendicular to the bc plane, −16 + 28i at 26° from b and −16 + 28i at 12° from c. Depending on the polarisation, the reflectance runs from 71 to 82%, a contrast of 11 points.", "The absorption of a small sphere of it in water has no strong, clear peak between 0.5 and 5 eV, but rises to 127 μm² per μm³ by 5 eV. The sphere's plasmon needs ε₁ near −3.5 and a small ε₂.", "From 0.54 eV to 1.33 eV, ε₁ is negative for one polarisation and positive for another. But to count as hyperbolic it has to be larger in size than ε₂ in both, and no such range is 0.05 eV wide. Within that stretch it comes nearest at 0.84 eV, where ε is −89 + 59i at 32° from a and 25 + 57i at 4° from b."]}, "run_times": {"this_property": ["r²SCAN+rVV10 single point with independent-particle optics (6 atoms, 360 k-points, 48 empty bands): 31 min on 16 vCPUs (AMD EPYC)."]}}